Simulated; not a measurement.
{"formula": "IrPt", "space_group": "R-3m", "property": "Bader charges", "method": {"name": "r²SCAN, with Bader's analysis of the density", "program": "our DFT code", "known_error": "In our tests on over 100 crystals, our DFT code's and VASP's mean charges of an element differed by 0.01 e in the median, and by about 0.3 e at most, in perchlorates, where our DFT code's match a calculation with all the electrons."}, "notes": ["A Bader charge is not an oxidation state: in a salt it's usually smaller, and in an alloy it also counts how the atoms share the space.", "Our own script averages the atoms' charges, and gives any maximum of the density on a bond between two like atoms of a non-metal or metalloid to those atoms.", "Electrons between the atoms, as in an electride, count as an atom's unless the density has a maximum there.", "The values leave out spin–orbit coupling."], "caution": "The crystal's structure or ground state is in some doubt; see the notes after the results.", "values": {"mean_charges_e": {"Ir": 0.08, "Pt": -0.08}, "mean_basin_volumes_Å3": {"Ir": 14.3, "Pt": 15.2}}, "structure": {"cell": {"a": 2.752, "c": 26.999}, "sites": [["Ir", "6c", 0, 0, 0.1273], ["Pt", "6c", 0, 0, 0.3768]], "relaxed_in": "r²SCAN", "starting_structure": "a calculated one from the Alexandria database"}, "ground_state": {"method": "r²SCAN", "program": "our DFT code", "energy_above_hull_meV_per_atom": 25, "magnetic_order": "none"}, "notes_on_the_results": {"notes": ["The remaining notes are on the crystal's structure and ground state.", "Learned potentials relaxed some other structures of this formula and put them higher, and DFT didn't calculate them, so one may still be lower."]}, "run_times": {"this_property": ["Our DFT code, r²SCAN single point with Bader charges (4 atoms, 3,456 k-points): 12 s on 4 vCPUs (AMD EPYC)."]}}